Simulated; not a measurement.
{"formula": "BiInNbO6", "space_group": "P4_2nm", "property": "optical response and colour of a metal", "method": {"name": "r²SCAN", "program": "dft", "known_error": "In our tests on 21 metals, its reflectance near 633 nm missed the measured one by 4 percentage points in the median, but by 19 to 28 in copper, TiN and AuAl₂, and in an earlier test by 38 in VN."}, "notes": ["The spectrum is that of independent particles, without local fields or spin–orbit coupling. The free electrons' damping isn't calculated, but taken as 0.1 eV. The transitions between bands are smeared by 0.1 eV, and their lifetimes, which would smooth peaks and dips, are left out.", "A reflectance is a flat surface's at normal incidence, and the colour is that of its mirror reflection in daylight. They and ε are means over polarisations. The film is free-standing and has that mean ε, and the sunlight is AM1.5G. The sphere is far smaller than the wavelength, and a value for a range is a mean over photon energy. The dip is the lowest clear local minimum from 390 to 750 nm, and its place is only rough.", "Correlation, which makes the electrons of a narrow d band heavier, is left out, so the real plasma energies are probably lower.", "The lowest plasmon is taken as the first energy at which ε₁ rises through zero with an ε₂ under 2, or under 5 if that zero is sharp. The strongest peak of energy loss can lie far higher."], "caution": "The crystal's structure or ground state is in some doubt; see the notes after the results.", "values": {"unscreened_plasma_energy_of_free_electrons_eV": 2.26, "least_unscreened_plasma_energy_over_polarisations_eV": 0.85, "polarisation_of_plasmon_and_onset": "across c", "lowest_plasmon_eV": 1.19, "interband_onset_eV": null, "width_of_clear_window_above_plasmon_eV": 0.42, "reflectance_percent": {"450 nm": 15, "550 nm": 22, "633 nm": 21, "650 nm": 21}, "permittivity_at_633_nm": {"ε1": 6.4, "ε2": 2.7}, "dip_in_reflectance": {"wavelength_nm": 460, "reflectance_percent": 14}, "interband_ε2": {"0.5 eV": 11, "0.75 eV": 0.81, "1 eV": 0.01, "1.25 eV": 0.08, "1.5 eV": 0.4, "2 eV": 2.9, "3 eV": 3.5, "5 eV": 7.8}, "colour_CIELAB": {"L*": 53, "a*": -4, "b*": 11, "C*": 11}, "sunlight_absorbed_by_an_opaque_piece_percent": 74, "daylight_through_a_10_nm_film_percent": 67, "width_of_hyperbolic_range_eV": 0.4, "absorption_of_a_small_sphere_in_water_um2_per_um3": {"400 to 700 nm": 9.4, "700 to 1350 nm": 11}, "mean_interband_ε2_from_800_to_2500_nm": 1.3}, "structure": {"cell": {"a": 4.883, "c": 10.002}, "sites": [["Bi", "2a", 0, 0, 0], ["In", "2a", 0, 0, 0.3271], ["Nb", "2a", 0, 0, 0.6675], ["O", "4c", 0.1819, 0.1819, 0.5028], ["O", "4c", 0.192, 0.192, 0.8079], ["O", "4c", 0.2094, 0.2094, 0.1639]], "relaxed_in": "r²SCAN", "starting_structure": "a calculated one from the Alexandria database"}, "ground_state": {"method": "r²SCAN", "program": "dft", "energy_above_hull_meV_per_atom": 101, "magnetic_order": "none"}, "notes_on_the_results": {"notes": ["The free electrons' plasma energy is 2.26 eV (2.7 across c and 0.9 along c). The plasmon is given for light polarised across c, where the crystal conducts best. With the transitions between bands, the lowest plasmon lies at 1.19 eV, where that polarisation's ε₁ rises through zero and ε₂, with the free electrons' part, is 0.50. By axis, the lowest plasmons are: 1.19 eV across c and none under 8 eV (a zero at 0.19 eV is too damped) along c.", "Up to 8 eV, the mean ε₂ of the transitions between bands has local peaks of 3.9 at 2.3 eV, 4.5 at 3.2 eV, 8.0 at 5.2 eV and 4.8 at 7.0 eV. For light polarised across c, the ε₂ of the transitions between bands is already over 1 at 0.3 eV, the lowest energy that is looked at, so no onset is given. But it falls under 1 higher up. Counting only energies below 5 eV, it stays there longest from 0.74 eV, and that stretch ends at 1.61 eV. It stays under 1 from the plasmon up to 1.61 eV, which is a clear window of 0.42 eV.", "At 633 nm, depending on the polarisation, it reflects 18% across c and 27% along c, a contrast of 9 points.", "Between 0.5 and 5 eV, a small sphere of it in water absorbs with its most prominent peak at 0.98 eV, where its cross-section for each volume is 90 μm² per μm³ and ε is −3.5 + 0.78i for the polarisation that absorbs most. The sphere's plasmon needs ε₁ near −3.5 and a small ε₂.", "From 0.74 eV to 1.14 eV the crystal is hyperbolic: ε₁ is negative for one polarisation and positive for another, and in both larger in size than ε₂. The loss matters least at 0.84 eV, where ε is −7.6 + 1.4i across c and 3.4 + 0.29i along c. Its lower end is set by the positive ε₁, and just beyond it ε is 1.2 + 1.4i along c. Its upper end is set by the negative ε₁, and just beyond it ε is −0.50 + 0.53i across c.", "The remaining notes are on the crystal's structure and ground state.", "By the formula's charges, its Bi has a partly filled s shell, so in the real crystal those ions may split into two valences and open a gap. In our tests BaBiO₃, SrBiO₃ and BiO₂ were metals with one Bi site, but had gaps in lower forms with two."]}, "run_times": {"this_property": ["r²SCAN single point with independent-particle optics (18 atoms, 294 k-points, 147-point k-mesh for the optics, 163 bands, k·p interpolation between the k-points): 1.8 min on 4 vCPUs (AMD EPYC)."]}}